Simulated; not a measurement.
{"formula": "SrNiAu11", "space_group": "C2/m", "property": "relaxed structure and formation energy", "method": {"name": "r²SCAN", "program": "dft", "known_error": "On magnetic metals in our tests, it missed measured formation enthalpies by 0.08 eV per atom and volumes by 2% on average. Its competing phases and elements may have used any of our builds. Put on one zero, their energies agreed within 0.13 meV per atom in nine of ten, but about one magnetic run in fifty ended in another state."}, "notes": ["A learned potential took the relaxation's first steps, and DFT finished it. No distortion of lower symmetry was looked for, except any that an order of spins or orbitals brings, so the crystal may be unstable against one.", "The values with spin–orbit coupling rest on a further run, with no atom moved and the spins started along c. All the others leave it out.", "The hull is built from a list of measured and predicted phases of these elements, in the same method. Most of those were relaxed by a learned potential and then loosely by DFT, which in a few left the potential's cell as it was.", "In our tests the cohesive energies of 22 transition metals missed by 0.4 eV per atom on average, and a compound carries its elements' errors in proportion.", "The states at the Fermi level are averaged over about 0.1 eV.", "A label such as Au1 counts that element's sites, in the structure's order.", "The formation energy is relative to fcc Sr (ferromagnetic in r²SCAN, unlike the real metal; the moments lower that metal by about 8 meV per Sr atom), ferromagnetic fcc Ni and fcc Au.", "Our list of phases has no other structure of this formula, so none was compared."], "caution": "Some of these results are doubtful; see the notes after them.", "structure": {"cell": {"a": 5.6, "b": 13.21, "c": 7.153, "beta": 112.8}, "sites": [["Sr", "2a", 0, 0, 0], ["Ni", "2d", 0, 0.5, 0.5], ["Au", "2c", 0, 0, 0.5], ["Au", "4e", 0.25, 0.25, 0], ["Au", "8j", 0.1005, 0.3937, 0.2209], ["Au", "8j", 0.2012, 0.1685, 0.3569]], "relaxed_in": "r²SCAN", "before_relaxation": {"source": "a calculated one from the Alexandria database", "space_group": "C2/m", "cell": {"a": 5.595, "b": 13.436, "c": 7.277, "beta": 112.56}, "sites": [["Sr", "2a", 0, 0, 0], ["Ni", "2d", 0, 0.5, 0.5], ["Au", "2c", 0, 0, 0.5], ["Au", "4e", 0.25, 0.25, 0], ["Au", "8j", 0.0996, 0.3939, 0.2209], ["Au", "8j", 0.1983, 0.1692, 0.3574]]}}, "values": {"formation_energy_eV_per_atom": -0.199, "energy_above_hull_meV_per_atom": 24, "cohesive_energy_eV_per_atom": 3.59, "band_gap_eV": 0.0, "states_at_fermi_level_per_eV_per_atom": 0.32, "unenhanced_sommerfeld_coefficient_mJ_per_K2_per_mol_of_atoms": 0.75, "density_g_per_cm3": 15.75, "volume_Å3_per_atom": 18.76, "magnetic_order": "antiferromagnetic", "kind_of_order_is_decided_in_this_method": true, "net_moment_μB_per_formula_unit": 0.0, "formation_energy_with_spin_orbit_eV_per_atom": -0.2, "band_gap_with_spin_orbit_eV": 0.0, "states_at_fermi_level_with_spin_orbit_per_eV_per_atom": 0.32, "dimensions_of_bonding": 3, "is_polar": false, "nearest_neighbours_Å": {"Ni–Au": 2.67, "Au–Au": 2.74, "Sr–Au": 3.24}, "neighbours": {"Sr": "18 Au at 3.24 to 3.59 Å and 2 Ni at 3.59 Å", "Ni": "10 Au (4 at 2.67, 4 at 2.73 and 2 at 2.80 Å) and 2 Sr at 3.59 Å [icosahedron]", "Au1": "8 Au (4 at 2.74 and 4 at 2.86 Å), 2 Ni at 2.80 Å and 2 Sr at 3.58 Å [icosahedron]", "Au2": "10 Au at 2.75 to 3.01 Å and 2 Sr at 3.59 Å [icosahedron]", "Au3": "1 Ni at 2.67 Å, 9 Au at 2.74 to 3.23 Å and 2 Sr at 3.41 and 3.50 Å [distorted icosahedron]", "Au4": "1 Ni at 2.73 Å, 12 Au at 2.86 to 3.58 Å and 1 Sr at 3.24 Å"}, "lowest_mixture_of_other_formulas": [{"formula": "Sr2Au17", "space_group": "R-3m", "share_of_atoms": 0.731, "formation_energy_eV_per_atom": -0.305, "structure_is_from": "Alexandria"}, {"formula": "Au", "share_of_atoms": 0.192}, {"formula": "Ni", "share_of_atoms": 0.077}], "energy_above_that_mixture_meV_per_atom": 24}, "notes_on_the_results": {"notes": ["DFT often gives a metal weak moments that the real one lacks, so this one's may not be real."]}, "run_times": {"relaxation_and_ground_state": ["The learned potential PET-OMat, first guess at the structure, which DFT may not use (13 atoms): 11 s on 4 vCPUs (AMD EPYC).", "r²SCAN single point, 2 runs (13 atoms): 35 s (48 k-points, spin-polarised) and 35 s (160 k-points, light settings) on 4 vCPUs (Intel Xeon).", "r²SCAN single point, 13 runs (spin-polarised): from 23 s (13 atoms, 180 k-points, light settings) to 3.9 min (26 atoms, 80 k-points, light settings) on 16 vCPUs, summing to 22 min.", "r²SCAN relaxation, 2 runs (192 k-points, spin-polarised): 95 s (13 atoms, 5 steps) and 4.5 min (26 atoms, 4 steps) on 16 vCPUs (Intel Xeon).", "r²SCAN single point with band energies (26 atoms, 192 k-points, bands at 145 k-points, spin-polarised): 3.0 min on 16 vCPUs (AMD EPYC).", "r²SCAN single point with density of states (26 atoms, 48 k-points, 384-point k-mesh for the density of states, spin-polarised): 4.1 min on 16 vCPUs (Intel Xeon).", "r²SCAN+SOC single point with density of states (26 atoms, 48 k-points, 384-point k-mesh for the density of states): 10 min on 16 vCPUs (Intel Xeon).", "Together these used 12 vCPU-hours."]}}